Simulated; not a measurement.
{"defect": "a vacancy of O", "passivant": "2 F", "place": "0.5 Å into the amorphous In₃GaZn₂O₈ from interface 1, amorphous In₃GaZn₂O₈ under amorphous HfO₂", "stack": "amorphous HfO₂ on amorphous In₃GaZn₂O₈", "series": ["the passivants of one O vacancy (at O257, a vacancy of O) in a stack of amorphous HfO₂ on amorphous In₃GaZn₂O₈, by the passivant", "2 F at the O vacancy of amorphous In₃GaZn₂O₈ in a stack of amorphous HfO₂ on amorphous In₃GaZn₂O₈, by its depth at interface 1, amorphous In₃GaZn₂O₈ under amorphous HfO₂", "2 F, at the vacancy that O257 leaves in a stack of amorphous HfO₂ on amorphous InGa₃Zn₂O₈, and in stacks made from the same glass, by the channel's share of In among In and Ga"], "model": "The clean cell has 260 atoms and is 11.0 × 11.0 Å in the plane. It repeats 14 Å of amorphous In₃GaZn₂O₈ and 12 Å of amorphous HfO₂, with no vacuum. The periodic stack has 14 Å of amorphous In₃GaZn₂O₈ and 12 Å of amorphous HfO₂, with two abrupt interfaces and no hydrogen. Both glasses were melted and quenched together, with walls to keep their cations from mixing, on the learned potential NEP89, and then annealed on the learned potential PET-MAD, while a restraint kept the layers from polarising along the normal. This one was chosen from 8 that r²SCAN relaxed, by their energies, gaps, built-in fields and odd coordinations. It was quenched as InGaZnO₄, and In then replaced half of the Ga, evenly in depth and on the sites with more neighbours. r²SCAN aged it by keeping whichever of 812 local disturbances lowered it, and relaxed its atoms and its period at a fixed area. The glass rearranged on that replacement, with atoms moving by up to 2.3 Å, so a site may have other neighbours than in the InGaZnO₄ stack. The disorder of so small a cell leaves a built-in field of about 0.4 V/nm in the amorphous In₃GaZn₂O₈, in r²SCAN. It is one model of many possible local structures.", "method": "Plane-wave PAW DFT in our DFT code, with waves that fade out about a cutoff of 510 eV and end at 561, the one k-point (¼, ¼, ¼) and 0.01 eV of Gaussian smearing. The meta-GGA r²SCAN and the screened hybrid HSE06 each relaxed all the atoms, at a fixed lattice. The learned potential PET-MAD, which knows no charge, relaxed 50 starts of the bare defect and 58 with the passivant, and proposed their forms. Rough neutral single points, and then the relaxed states' orbitals, suggested which charges could be stable with the Fermi level between about -0.4 and 3.9 eV on HSE06's scale below. No charge past ±4 was tried, nor past ±2 in a cell that differs from the clean one only by an O atom or an added H. r²SCAN relaxed the likeliest forms, and any that were built by rule, with the charge +2, +1 or 0 when bare and +2, +1 or 0 with the passivant. In each charge that the bare defect or the passivated one held, it also relaxed any new form among the lowest two that another learned potential found from those forms and 32 or more distortions. For the bare and the passivated defect that search had two rounds, whose starts and forms are counted together, repeats included. The second had more and other distortions, and handed up to twice as many forms to r²SCAN. HSE06 relaxed the lowest of them, and further starts. Each charge's lowest state was then solved again with a free spin and a search for lower electronic states. A charge counts only if it stays at the defect, and its periodic images are removed by this study's own solution of Komsa and Pasquarello's model for layered dielectrics. The single points are only of the charges that HSE06 holds. So small a cell can't show a shallow level. A layer's band edges are calculated apart, in the same functional on a k-mesh, and lined up by the potential at its inner atoms. They are the bulk material's, and lack a thin layer's confinement, though a monolayer's are those of the lone sheet. A crystal's have r²SCAN's shift from spin–orbit coupling, which nothing else has, and a glass's lie in the tails of its bands. No energy has vibrations or temperature.", "known_errors": "Against 10 measured activation energies of H₂'s reaction with dangling bonds and of the H's loss, with zero-point terms, HSE06 was 0.35 eV off on average (16% of their size). That missed our marks, but beat predicting no change between like cases. The others' mean misses were: HISS 0.36 eV (17%), r²SCAN 0.39 eV (18%). At the Si and Ge of a channel, its barriers counted from H₂ in the gas were on average 0.33 eV too low (21%), and its energies to free an H atom 0.48 eV too high (18%). Some of the measured barriers count from H₂ dissolved in the oxide, which could move that first error by 0.1 eV (6%) either way. Those are all in Si, SiGe, SiC or SiO₂, and no other material's, passivant's or step's energy was checked. r²SCAN's anharmonic X–H stretches were on average 2.6% from 12 measured ones, some of them on free surfaces. That failed our check, as it did no better between like cases than predicting no change. Against 10 measured levels of dangling bonds at Si and SiC under SiO₂, HSE06 was 0.58 eV off on average (28% of the gap). That failed our check, as it did no better between like cases than predicting no change. On Si its +1/0 levels were on average 0.31 eV too low (28%), and its 0/−1 levels 0.13 eV too high (12%). On SiC those of a C adatom over a second-layer C, which may not be the measured centre, were 2.01 eV too high (62%). Against 46 measured levels of main-group defects in bulk crystals, placed in the middle of such stacks' channels, HSE06 gave a value for 43, and was 0.13 eV off on average (7% of the gap). That missed our marks, but beat predicting no change between like cases. Against 24 measured levels of transition metals placed likewise, HSE06 was 0.18 eV off on average (13% of the gap). That passed our check. Against 9 measured levels in insulators, which are less surely assigned, HSE06 gave a value for 7, and was 0.54 eV off on average (8% of the insulator's calculated gap), mostly too low. That missed our marks, but beat predicting no change between like cases. Against 36 measured valence offsets at insulators, HSE06 was 0.73 eV off on average (36% of their size), mostly too low. That missed our marks, but beat predicting no change between like cases. HSE06's isotropic hyperfine couplings were a median of 22% from 9 measured ones. That missed our marks, but beat predicting no change between like cases. A 4×4 k-mesh moved r²SCAN's formation energies of seven defects by up to 0.03 eV (about 1%) in a stack on Si that is 12 Å wide, and a Si vacancy's by 0.18 eV (about 5%) in one of 11 Å. The search for forms had one round unless the method says two, and it can miss a lower one, above all in a glass. After one round, a harder search put some charge over 0.1 eV lower in r²SCAN in 18 of 70 random defects, by 0.55 eV on average (19% of those formation energies) and up to 1.3. After two, a third round did so in 8 of 50 others, by 0.47 eV on average (23% of those formation energies) and up to 1.0. A state with fewer than two unpaired electrons had our DFT code's light search for lower electronic states, and its standard one lowered none of 180 such states. In 139 defects, VASP's r²SCAN levels on the same structures differed by 0.02 eV on average (0.8% of the first layer's HSE06 gap). In 73 cases drawn at random, a wider search from another seed found a passivated form over 0.1 eV lower in r²SCAN for 21, by up to 3.44 eV (74% of its binding energy). In 69 cases, VASP's r²SCAN binding energy on the same structures differed by 0.03 eV on average (0.5%).", "notes": ["The lone interstitial: In HSE06's charge −1 it brings the new bonds In5–O260, In6–F261, In25–F261, In27–O240, In36–O222, Zn49–O99 and Hf144–O195. Charge +1 is lower in part of the gap, with holes in a new bond between two of the stack's anions beside the F. At the valence edge only the ion is used, since such a glass can trap holes in that way by itself.", "Bare: No vacancy was annealed. An ionic glass can close up around an ionised one, so charge +2 may reach lower forms, which would raise its levels. In two bulk cells of amorphous IGZO, anneals gained 0.5 to 0.9 eV, though much of that may have been the glass's own ageing.", "Bare: A level within about 1 eV of an edge of amorphous In₃GaZn₂O₈ may be that of a carrier which the glass traps by itself, beside the defect.", "Bare: At a level outside the gap of amorphous In₃GaZn₂O₈, one of the two charges would in time give its carrier to those bands. It stays at the defect here, since this thin cell's gap is wider or its own atoms hold it.", "With the passivant: None of the other charges that were tried gave HSE06 a deep level in that range. This cell can't show a shallow level."], "conventions": "Edges, levels and orbitals count from each functional's own valence edge of amorphous In₃GaZn₂O₈, where that layer comes nearest to the bare defect, though a lone interstitial inside that layer counts from the edge at its own place. A built-in field makes that edge vary with depth, which moves any energy that changes the charge. A binding energy is what it takes to remove the passivant, and a reaction energy is negative where passivation gives energy off. An energy at an edge or at mid-gap has the Fermi level there in amorphous In₃GaZn₂O₈, and each defect in its lowest held charge. Atoms keep their numbers in the clean stack, added ones follow those, and z runs across the layers. Each near atom is at its periodic image nearest the defect, so a bond may cross the cell's edge. An IAO charge is an atom's charge in our DFT code's intrinsic atomic orbitals.", "band_edges_eV": {"HSE06": {"amorphous In₃GaZn₂O₈": {"valence": 0.0, "conduction": 2.26}, "amorphous HfO₂": {"valence": -0.4, "conduction": 5.16}}, "HISS": {"amorphous In₃GaZn₂O₈": {"valence": 0.0, "conduction": 3.19}, "amorphous HfO₂": {"valence": -0.44, "conduction": 5.91}}, "TASK": {"amorphous In₃GaZn₂O₈": {"valence": 0.0, "conduction": 2.07}, "amorphous HfO₂": {"valence": -0.57, "conduction": 4.75}}, "r²SCAN": {"amorphous In₃GaZn₂O₈": {"valence": 0.0, "conduction": 1.18}, "amorphous HfO₂": {"valence": -0.49, "conduction": 3.95}}}, "binding_energy_eV": {"against 2 free F atoms": {"with both in charge 0": {"HSE06": 9.56, "HISS": 9.93, "r²SCAN": 10.13}, "at the valence edge": {"HSE06": 6.01, "HISS": 5.28, "r²SCAN": 8.39}, "at mid-gap": {"HSE06": 8.27, "HISS": 8.47, "r²SCAN": 9.57}, "at the conduction edge": {"HSE06": 9.56, "HISS": 9.93, "r²SCAN": 10.13}}, "against 2 separate atoms of interstitial F, as found at one place 5.4 Å into the amorphous In₃GaZn₂O₈": {"at the valence edge, with that as the fluoride ion": {"HSE06": 4.96, "r²SCAN": 4.74}, "at mid-gap, with that as the fluoride ion": {"HSE06": 4.96, "r²SCAN": 4.74}, "at the conduction edge, with that as the fluoride ion": {"HSE06": 3.98, "r²SCAN": 4.12}, "at mid-gap, with that in its lowest charge, which in HSE06 is +1": {"HSE06": 3.91, "r²SCAN": 4.74}}}, "reaction_energy_at_mid-gap_eV": {"exchanging atoms with F₂ molecules": {"HSE06": -6.72, "HISS": -7.17, "r²SCAN": -7.86}, "from 2 HF, giving off H₂": {"HISS": -1.09, "r²SCAN": -2.23}}, "effect on the gap of amorphous In₃GaZn₂O₈": {"bare, it has a deep level in the gap; with the passivant, it is neutral across the gap": ["HSE06", "HISS", "r²SCAN"]}, "lowest_held_charges_as_the_Fermi_level_rises_through_that_gap": {"bare": {"HSE06": ["+2", "0"], "HISS": ["+2", "0"], "TASK": ["+2", "0"], "r²SCAN": ["+2", "0"]}, "passivated": {"HSE06": ["0"], "HISS": ["0"], "r²SCAN": ["0"]}}, "charge_transition_levels_eV": {"bare": {"+2/+1, which are never the lowest together in HSE06": {"HSE06": 2.39, "HISS": 2.98, "TASK": 1.62, "r²SCAN": 1.43}, "+2/0": {"HSE06": 1.77, "HISS": 2.32, "TASK": 0.96, "r²SCAN": 0.87}, "+1/0, which are never the lowest together in HSE06": {"HSE06": 1.15, "HISS": 1.67, "TASK": 0.29, "r²SCAN": 0.31}}, "passivated": "No deep level was found."}, "agreement_of_the_functionals": {"spread_of_the_binding_energy_at_mid-gap": "1.30 eV, or 16% of HSE06's binding energy", "all_give_the_reaction_with_the_elements_one_sign": true, "all_give_one_effect_on_the_gap": true}, "bare_at_mid-gap_in_HSE06": [{"charge": "+2", "net_spin_moment_mu_B": 0, "atoms": [{"atom": "Ga11", "bonds_angstrom": {"O191": 1.794, "O78": 1.811, "O130": 1.838, "O195": 1.941}, "bond_angles_degrees": [91.3, 101.2, 109.9, 110.4, 117.7, 121.2], "iao_charge": 1.0, "iao_charge_in_the_clean_stack": 1.03}, {"atom": "Zn51", "bonds_angstrom": {"O113": 1.847, "O114": 1.92, "O95": 1.935}, "bond_angles_degrees": [88.1, 126.6, 136.6], "iao_charge": 1.49, "iao_charge_in_the_clean_stack": 1.53}, {"atom": "Hf174", "bonds_angstrom": {"O201": 1.897, "O117": 2.02, "O130": 2.072, "O137": 2.088, "O210": 2.117}, "iao_charge": 1.53, "iao_charge_in_the_clean_stack": 1.55}, {"atom": "In5", "bonds_angstrom": {"O105": 2.048, "O250": 2.054, "O249": 2.095, "O260": 2.151, "O218": 2.343}, "iao_charge": 1.17, "iao_charge_in_the_clean_stack": 1.2}, {"atom": "O191", "bonds_angstrom": {"Ga11": 1.794, "Zn41": 1.942, "In26": 2.13}, "bond_angles_degrees": [109.6, 111.6, 136.3], "iao_charge": -0.96, "iao_charge_in_the_clean_stack": -0.92}, {"atom": "O195", "bonds_angstrom": {"Ga11": 1.941, "In2": 2.198, "In15": 2.239, "Hf143": 2.367}, "bond_angles_degrees": [87.3, 90.5, 95.3, 105.5, 139.5, 151.5], "iao_charge": -0.84, "iao_charge_in_the_clean_stack": -0.85}, {"atom": "In9", "bonds_angstrom": {"O132": 2.039, "O65": 2.088, "O260": 2.147, "O83": 2.193, "O121": 2.285}, "iao_charge": 1.17, "iao_charge_in_the_clean_stack": 1.18}, {"atom": "O218", "bonds_angstrom": {"Ga20": 2.083, "Zn42": 2.085, "In15": 2.094, "In5": 2.343}, "bond_angles_degrees": [78.9, 93.6, 96.3, 100.7, 149.3, 157.3], "iao_charge": -0.93, "iao_charge_in_the_clean_stack": -0.91}], "distances_across_the_defect_angstrom": {"Ga11–Hf174": 3.36, "Ga11–Zn51": 3.94, "Zn51–Hf174": 4.04}, "new_bonds_angstrom": {"In5–O260": 2.15, "Ga11–O195": 1.94, "In15–O250": 2.36}, "broken_bonds_angstrom": {"In5–O191": 3.48, "In5–O195": 3.16, "In9–O218": 2.98, "Zn42–O260": 2.53}, "largest_move_of_a_host_atom_angstrom": {"within 5 Å": 0.62, "beyond": 0.92}, "included_correction_for_periodic_images_eV": 0.17}], "passivated_in_HSE06": [{"charge": "0", "net_spin_moment_mu_B": 0, "atoms": [{"atom": "F261", "bonds_angstrom": {"Ga11": 1.979, "Zn51": 2.034, "Hf174": 2.21}, "bond_angles_degrees": [96.6, 123.8, 139.4], "iao_charge": -0.56}, {"atom": "F262", "bonds_angstrom": {"Hf161": 2.006, "Zn51": 2.135}, "bond_angles_degrees": [168.1], "iao_charge": -0.58}, {"atom": "Ga11", "bonds_angstrom": {"O78": 1.804, "O191": 1.842, "O130": 1.844, "F261": 1.979, "O195": 2.147}, "iao_charge": 1.04, "iao_charge_in_the_clean_stack": 1.03}, {"atom": "Zn51", "bonds_angstrom": {"O113": 1.931, "O114": 1.94, "F261": 2.034, "O95": 2.08, "F262": 2.135}, "iao_charge": 1.54, "iao_charge_in_the_clean_stack": 1.53}, {"atom": "Hf174", "bonds_angstrom": {"O201": 1.947, "O117": 2.035, "O137": 2.102, "O210": 2.107, "O130": 2.151, "F261": 2.21}, "iao_charge": 1.59, "iao_charge_in_the_clean_stack": 1.55}], "distances_across_the_defect_angstrom": {"Ga11–Hf174": 3.13, "Zn51–Hf174": 3.74, "Ga11–Zn51": 3.76}, "new_bonds_angstrom": {"Ga11–O195": 2.15, "Ga11–F261": 1.98, "Zn51–F261": 2.03, "Zn51–F262": 2.13, "Hf161–F262": 2.01, "Hf174–F261": 2.21}, "largest_move_of_a_host_atom_angstrom": {"within 5 Å": 0.5, "beyond": 0.17}, "included_correction_for_periodic_images_eV": 0.0, "near_atoms_angstrom": {"F261": [-0.39, 0.9, -0.01], "F262": [0.67, -1.38, -0.03], "Zn51": [1.38, 0.43, -0.9], "Hf174": [-0.95, 0.25, 2.02], "O210": [-1.58, -1.64, 1.34], "O113": [2.41, 1.0, 0.63], "Ga11": [-2.1, 1.78, -0.44], "O137": [0.73, -0.86, 2.65], "O114": [1.87, -0.92, -2.2], "O78": [-2.68, 0.43, -1.49], "Hf161": [-0.24, -3.1, 0.46], "O117": [0.29, 1.76, 2.61], "O130": [-2.38, 1.71, 1.38], "O95": [1.32, 1.63, -2.6], "O104": [-1.27, -2.72, -1.63], "O191": [-1.34, 3.23, -1.28], "Zn57": [1.54, 3.07, 1.76], "O72": [1.41, -3.34, 1.71], "O201": [-2.0, -0.2, 3.6], "Zn60": [3.02, -2.86, 0.86], "O213": [1.49, -3.95, -0.73], "In33": [1.87, -3.06, -2.53], "O195": [-3.95, 2.88, -0.53]}}], "higher_forms_with_the_passivant": {"charge 0": {"r²SCAN": [{"eV_higher": 0.72, "net_spin_moment_mu_B": 0, "new_bonds_angstrom": {"Ga11–O89": 1.93, "Ga11–O91": 1.86, "Zn51–F261": 1.96, "Zn60–O213": 2.15, "Zn60–F262": 2.15, "Hf144–O195": 2.51, "Hf161–F262": 2.09, "Hf174–F261": 2.06}, "broken_bonds_angstrom": {"In2–O91": 2.52, "In5–O195": 3.35, "Ga11–O191": 4.54, "Zn60–O109": 2.74}}, {"eV_higher": 0.76, "net_spin_moment_mu_B": 0, "new_bonds_angstrom": {"In5–O260": 2.49, "Ga11–O95": 1.87, "Ga11–F261": 1.85, "Ga12–O218": 2.03, "Zn51–F261": 2.09, "Zn51–F262": 2.07, "Hf144–O195": 2.66, "Hf161–F262": 2.02, "Hf174–F261": 2.15}, "broken_bonds_angstrom": {"In5–O195": 3.36, "Ga11–O130": 3.16, "Ga12–O95": 3.56}}, {"eV_higher": 0.79, "net_spin_moment_mu_B": 0, "new_bonds_angstrom": {"In3–F262": 2.22, "Ga11–F261": 1.95, "Ga11–F262": 1.97, "Zn51–F261": 2.01, "Hf144–O195": 2.48, "Hf174–F261": 2.19}, "broken_bonds_angstrom": {"In5–O195": 3.29}}, {"eV_higher": 0.96, "net_spin_moment_mu_B": 0, "new_bonds_angstrom": {"Ga11–O195": 2.13, "Ga11–F261": 2.14, "Zn51–F261": 1.98, "Hf143–F262": 1.96, "Hf174–F261": 2.21}, "broken_bonds_angstrom": {"Hf143–O195": 2.91}}, {"eV_higher": 1.44, "net_spin_moment_mu_B": 0, "new_bonds_angstrom": {"In3–O78": 2.26, "Ga11–O195": 2.24, "Ga11–F261": 2.06, "Ga11–F262": 2.03, "Zn51–F261": 1.98, "Hf174–F261": 2.2, "Hf174–F262": 2.31}}]}}, "charges_tried_and_not_held_with_the_passivant": {"HSE06": {"+1": "the charge or a change of bonds went elsewhere in the stack"}, "r²SCAN": {"+2": "a hole lay in the stack's own filled states, wholly or in part"}}, "run_times": ["r²SCAN relaxation in our DFT code, 62 runs (259 to 261 atoms): 135 to 1,170 s each on 16 vCPUs (AMD EPYC, Intel Xeon).", "search of the defect's forms with the learned potential PET-MAD, 6 runs (259 to 261 atoms): 228 to 1,194 s each on 16 vCPUs (AMD EPYC, Intel Xeon).", "r²SCAN single point with a search for lower states in our DFT code, 11 runs (259 to 261 atoms): 171 to 368 s each on 32 vCPUs (AMD EPYC, Intel Xeon).", "r²SCAN rough single points on the proposed forms in our DFT code, 13 runs (259 to 261 atoms): 54 to 311 s each on 16 vCPUs (AMD EPYC, Intel Xeon).", "relaxations with a learned potential, and not DFT, 16 runs (259 to 261 atoms): 8 to 18 s each on one shared H100.", "HSE06 relaxation in our DFT code, 6 runs (259 to 261 atoms): 26 to 80 s each on one H200.", "HSE06 single point with a search for lower states in our DFT code (260 atoms): 1,199 s on 32 vCPUs (AMD EPYC).", "HSE06 relaxation in our DFT code, 4 runs (259 to 261 atoms): 300 to 981 s each on 32 vCPUs (AMD EPYC).", "HSE06 single point with a search for lower states in our DFT code, 3 runs (259 to 261 atoms): 62 to 66 s each on one H100.", "HSE06 single point with a search for lower states in our DFT code, 4 runs (259 to 261 atoms): 60 to 109 s each on one H200.", "HISS single point with a search for lower states in our DFT code (259 atoms): 86 s on one H200.", "HISS single point with a search for lower states in our DFT code (260 atoms): 1,479 s on 32 vCPUs (AMD EPYC).", "HISS single point with a search for lower states in our DFT code, 3 runs (259 to 261 atoms): 85 to 137 s each on one H100.", "TASK single point with a search for lower states in our DFT code, 4 runs (259 to 260 atoms): 177 to 327 s each on 32 vCPUs (AMD EPYC).", "HSE06 relaxation in our DFT code, 2 runs (261 atoms): 48 to 52 s each on one H100."]}